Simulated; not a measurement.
{"formula": "MoO2(HPO4)·H2O", "space_group": "P2_1/m", "property": "electronic permittivity and Born charges", "method": {"name": "HSE06 perturbation theory, with the ions held, on the structure from r²SCAN+rVV10", "program": "dft", "known_error": "In our tests of HSE06 on 19 crystals without moments, the electronic permittivity was typically 2% from the measured one, and at worst 35% too low, but no tested crystal was molecular or hydrogen-bonded."}, "notes": ["The indices and the reflectance, at normal incidence, hold well below the gap and above the vibrations, and the polarisability is by Clausius and Mossotti's relation. A single permittivity is a mean over directions, and the single index and the reflectance follow from the mean electronic permittivity. The principal indices are listed lowest first, and the birefringence is their spread.", "Tensors have x along a and y in the plane of a and b, and a Born tensor is that of the atom at its site's listed position, with a row for each direction of the field. An element's sites are numbered in the structure's order.", "The remaining notes are on the crystal's structure and ground state.", "In a wide-gap oxide of Ti, V, Nb, Ta, Mo or W, the gap in r²SCAN+rVV10 is typically 0 to 15% below the measured edge of absorption, by our tests."], "caution": "Some of these results are doubtful; see the notes after them.", "structure": {"cell": {"a": 6.652, "b": 6.317, "c": 6.994, "beta": 110.7}, "sites": [["Mo", "2e", 0.2228, 0.25, 0.3351], ["H", "2e", 0.5008, 0.25, 0.8021], ["H", "2e", 0.7542, 0.25, 0.2047], ["H", "2e", 0.8429, 0.25, 0.4445], ["P", "2e", 0.8394, 0.25, 0.8342], ["O", "2e", 0.0421, 0.25, 0.0184], ["O", "2e", 0.2896, 0.25, 0.5952], ["O", "2e", 0.4603, 0.25, 0.2989], ["O", "2e", 0.6458, 0.25, 0.9125], ["O", "2e", 0.8841, 0.25, 0.325], ["O", "4f", 0.1765, 0.5602, 0.3073]], "relaxed_in": "r²SCAN+rVV10", "starting_structure": "a measured one, of the deuterated compound, from the Crystallography Open Database"}, "values": {"electronic_permittivity": 2.75, "refractive_index": 1.66, "principal_refractive_indices": [1.573, 1.698, 1.701], "birefringence": 0.129, "reflectance_below_the_gap": 0.061, "electronic_polarisability_Å3_per_formula_unit": 12.1, "electronic_permittivity_tensor": [[2.51, 0, 0.12], [0, 2.89, 0], [0.12, 0, 2.84]], "born_charges_e": [{"site": "Mo", "mean": 5.05, "tensor": [[4.05, 0, 0.33], [0, 6.24, 0], [-0.15, 0, 4.86]]}, {"site": "H1", "mean": 0.88, "tensor": [[0.87, 0, 0.54], [0, 0.39, 0], [0.82, 0, 1.36]]}, {"site": "H2", "mean": 0.6, "tensor": [[0.56, 0, 0.05], [0, 0.34, 0], [0.05, 0, 0.91]]}, {"site": "H3", "mean": 0.59, "tensor": [[0.57, 0, -0.26], [0, 0.54, 0], [-0.24, 0, 0.65]]}, {"site": "P", "mean": 4.11, "tensor": [[2.99, 0, 0.38], [0, 5.18, 0], [0.99, 0, 4.15]]}, {"site": "O1", "mean": -1.91, "tensor": [[-1.16, 0, -0.93], [0, -1.27, 0], [-1.13, 0, -3.3]]}, {"site": "O2", "mean": -1.4, "tensor": [[-0.69, 0, -0.16], [0, -0.78, 0], [0, 0, -2.71]]}, {"site": "O3", "mean": -1.12, "tensor": [[-2.07, 0, 0.24], [0, -0.76, 0], [0.12, 0, -0.52]]}, {"site": "O4", "mean": -1.43, "tensor": [[-1.76, 0, -0.12], [0, -0.96, 0], [-0.58, 0, -1.57]]}, {"site": "O5", "mean": -1.15, "tensor": [[-1.68, 0, 0.06], [0, -0.76, 0], [0.21, 0, -1.01]]}, {"site": "O6", "mean": -2.11, "tensor": [[-0.84, 0.06, -0.07], [-0.03, -4.09, 1.0], [-0.04, 0.69, -1.41]]}]}, "ground_state": {"method": "r²SCAN+rVV10", "program": "dft", "energy_above_hull_meV_per_atom": 0, "magnetic_order": "none"}, "notes_on_the_results": {"notes": ["The structure's stability wasn't tested in HSE06. In r²SCAN+rVV10 a vibration at Γ is imaginary, at 209i cm⁻¹."]}, "run_times": {"this_property": ["HSE06 single point (24 atoms, 12 k-points): 14 s on 16 vCPUs (Intel Xeon).", "HSE06 DFPT permittivity and Born charges with their ground state (24 atoms, 12 k-points, further k-points of its own for the field's response): 66 s on 16 vCPUs (AMD EPYC).", "Together these used 21 vCPU-minutes."]}}